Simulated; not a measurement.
{"title": "On HfF₄(100) with one added HfF₄ unit, one Hf atom takes 4 acac in exchange for the surface's halide", "sort": "ligand exchange", "process": "A model of a step in thermal atomic layer etching. Materials and reagents are varied systematically, so this pair needn't be a known or workable etch.", "surface": "HfF₄(100) with one added HfF₄ unit. The reacting atom is the added Hf. As prepared it has 6 F as neighbours, of which 2 F are terminal. But the starting surface here is a rebuilt form that a search found, 0.09 eV below the prepared one in r²SCAN+rVV10, in which the Hf atom has 6 F as neighbours.", "notation": "Each energy is that of its equation's right side less the left, so it's negative where energy is released. What isn't in square brackets is a gas. acac is acetylacetonate.", "series": [{"series": "On fluorides and fluorinated surfaces, a metal atom takes 4 acac in exchange for the surface's halide", "what_changes": "the surface", "here": "HfF₄(100) with one added HfF₄ unit"}, {"series": "On surfaces of HfF₄, a metal atom takes 4 acac in exchange for the surface's halide", "what_changes": "the face or the site", "here": "HfF₄(100) with one added HfF₄ unit"}, {"series": "On HfF₄(100) with one added HfF₄ unit, one Hf atom takes 4 of an anionic ligand in exchange for the surface's halide", "what_changes": "the ligand", "here": "acac"}, {"series": "On HfF₄(100) with one added HfF₄ unit, one Hf atom takes one acac after another", "what_changes": "their number", "here": 4}, {"series": "On fluorides and fluorinated surfaces, a metal atom takes as many acac as its valence", "what_changes": "the surface", "here": "HfF₄(100) with one added HfF₄ unit"}], "method": {"slab": "The slab was cut from the crystal, at r²SCAN+rVV10's lattice, as a stoichiometric and nonpolar one whose ending the learned potential PET-MAD chose. Both its sides were relaxed in r²SCAN+rVV10 before its lowest atoms were held. One formula unit was then put on top, in the lowest place that the potential found, as a model of a rough surface. A search with that potential then led to a lower form of its top, which DFT confirmed and relaxed. For this record DFT relaxed all but the 54 held atoms of the slab's 165 (Hf₃₃F₁₃₂), in a periodic cell of 12.51 by 12.51 Å at 104° (1.52 nm²) that is 35 Å high.", "dft": "Plane-wave PAW DFT in our DFT code, with a cutoff of 570 eV (around which the plane waves fade out), the Γ point alone, Gaussian smearing of 0.02 eV and a dipole correction. Each gas is one molecule in a box, at the same cutoff. Structures were converged on r²SCAN+rVV10's own forces, to 0.03 eV/Å unless a doubt says otherwise, by our optimiser, in which a learned potential only chooses the next point. Each energy is then a single point with a search for lower electronic states, magnetic ones included. The values in HSE06-D3(BJ), rev-vdW-DF2, RPBE and ωB97M-V are such single points on r²SCAN+rVV10's structures, and not those methods' own minima or saddles. RPBE has no dispersion term, so can put a state that dispersion binds, as it does a large adsorbed molecule, far too high.", "search": "Each changed surface was searched with the potential PET-MAD-S 1.6, learned from r²SCAN without spin, with D3(BJ) added, in 480 to 672 relaxations from random starts, short hot dynamics, ligands placed anew and hops of anions. Only forms in which every ligand is whole and bonded to the reacting atom, and no other metal atom has moved by over 1.6 Å, were counted. Those counts include a deeper search, from new starts and with more moves of anions, for the surface with 3 acac on its Hf atom and 3 F fewer, the surface with 4 acac on its Hf atom and 4 F fewer and the surface without its Hf atom and 4 F. The vacancy was also searched without the limit on moves, which gained 0.1 eV at most. More starts were then made from these states' forms and their relatives' (with other ligands, or more or fewer, on this slab or a like one), and most were first relaxed and ranked with a second learned potential. Such a start led DFT to the given form of [the starting surface] and [the surface with 4 acac on its Hf atom and 4 F fewer]. This record's counts and times leave out that ranking, and the starts that weren't kept. Molecules' shapes and spins were searched with the learned potential OrbMol-v2. DFT relaxed the lowest one or few of each, and its own lowest is given. A lower form may exist.", "crystal": "The bulk crystal is HfF₄ in the space group C2/c, relaxed in r²SCAN+rVV10, with a 3×3×4 mesh of k-points."}, "known_errors": ["This sort missed our check against the temperatures at which chlorosilanes and TiCl₄ begin to etch fluoride powders, which tests only an order. Over 17 cases, the energy of an atom's whole removal from one flat face in r²SCAN+rVV10 put 28 of 38 like pairs (74%) in the measured order, where the mark was 75% and chance gives 50%. Those cases rest on seven slabs, and no other ligand or sort of surface was tested.", "A search with twice the effort and another seed led DFT to a form of one of the changed surfaces over 0.1 eV lower in 11 of 46 repeated cases (by up to 1.33 eV). Those repeats were made without any deeper search. On halides, slabs with 1.5 to 2.1 times the atoms changed 12 cases' energies by 0.076 eV on average (2.1% of their mean size), and by at most 0.22. VASP, on the same structures and where it found the same total moments, changed 26 cases' energies by 0.035 eV on average (1.3% of their mean size), and by at most 0.18. A finer k-mesh changed 24 cases' energies by 0.007 eV on average (0.2% of their mean size), and by at most 0.08.", "With two or more ligands on the atom, one search alone can miss a far lower form. ", "Molecules and crystals passed our check of the changes between like cases, against measured or tabulated enthalpies, which include the vibrations that these energies lack. r²SCAN+rVV10's mean errors, with their shares of the enthalpies' mean size, were 0.17 eV (5%) for 19 sublimations of halides, 0.10 eV (9%) for 13 gaseous dimers and adducts, 0.31 eV (33%) for 9 gas reactions that each exchange two to four F for Cl (half of it from InF₃ alone) and 0.33 eV (35%) for 4 reactions that form gaseous acetylacetonates. In the first two groups its values mostly lie above the enthalpies. On r²SCAN+rVV10's structures the four shares were 4, 8, 50 and 52% in HSE06-D3(BJ); 11, 10, 39 and 46% in rev-vdW-DF2; 43, 42, 41 and 53% in RPBE; 4, 5, 35 and 24% in ωB97M-V.", "Energies are electronic ones, extrapolated to no smearing, with no zero-point, thermal or entropy terms and no spin–orbit coupling. They hold for this slab and coverage, and the slab's size wasn't varied for this case.", "These are differences between minima. No barrier was calculated, nor any decomposition of the ligands, and each gas is the one written molecule, though some would condense or form larger ones."], "doubts": ["Some of these results are doubtful; see the notes after them."], "values": [{"quantity": "energy to take up the last ligand from its acid", "definition": "[the surface with 3 acac on its Hf atom and 3 F fewer] + Hacac → [the surface with 4 acac on its Hf atom and 4 F fewer] + HF", "eV": {"r²SCAN+rVV10": 0.46, "HSE06-D3(BJ)": 0.48, "rev-vdW-DF2": 0.5, "RPBE": 1.53, "ωB97M-V": 0.33}, "agreement": "The 4 methods with dispersion agree on the sign, and span 0.17 eV, or 37% of r²SCAN+rVV10's value. RPBE, without dispersion, has the same sign as r²SCAN+rVV10."}, {"quantity": "energy for the atom to leave with its ligands", "definition": "[the surface with 4 acac on its Hf atom and 4 F fewer] → [the surface without its Hf atom and 4 F] + Hf(acac)₄", "eV": {"r²SCAN+rVV10": 3.51, "HSE06-D3(BJ)": 3.26, "rev-vdW-DF2": 2.67, "RPBE": -0.85, "ωB97M-V": 3.65}, "agreement": "The 4 methods with dispersion agree on the sign, and span 0.98 eV, or 28% of r²SCAN+rVV10's value. RPBE, without dispersion, has the opposite sign to r²SCAN+rVV10."}, {"quantity": "energy for the atom to leave as its plain halide", "definition": "[the starting surface] → [the surface without its Hf atom and 4 F] + HfF₄", "eV": {"r²SCAN+rVV10": 2.21, "HSE06-D3(BJ)": 1.61, "rev-vdW-DF2": 1.27, "RPBE": -0.78, "ωB97M-V": 2.27}, "agreement": "The 4 methods with dispersion agree on the sign, and span 1.00 eV, or 45% of r²SCAN+rVV10's value. RPBE, without dispersion, has the opposite sign to r²SCAN+rVV10."}, {"quantity": "energy of the whole removal from this site", "definition": "[the starting surface] + 4 Hacac → [the surface without its Hf atom and 4 F] + Hf(acac)₄ + 4 HF", "eV": {"r²SCAN+rVV10": 2.17, "HSE06-D3(BJ)": 1.67, "rev-vdW-DF2": 1.62, "RPBE": 1.1, "ωB97M-V": 1.82}, "agreement": "The 4 methods with dispersion agree on the sign, and span 0.55 eV, or 25% of r²SCAN+rVV10's value. RPBE, without dispersion, has the same sign as r²SCAN+rVV10."}, {"quantity": "energy of the whole removal from the bulk crystal", "definition": "[one Hf atom's share of the bulk crystal] + 4 Hacac → Hf(acac)₄ + 4 HF", "eV": {"r²SCAN+rVV10": 2.68, "HSE06-D3(BJ)": 2.44, "rev-vdW-DF2": 2.33, "RPBE": 2.37, "ωB97M-V": 2.33}, "agreement": "The 4 methods with dispersion agree on the sign, and span 0.35 eV, or 13% of r²SCAN+rVV10's value. RPBE, without dispersion, has the same sign as r²SCAN+rVV10."}, {"quantity": "energy to take up the last ligand from another reagent", "definition": "[the surface with 3 acac on its Hf atom and 3 F fewer] + Sn(acac)₂ → [the surface with 4 acac on its Hf atom and 4 F fewer] + SnF(acac)", "eV": {"r²SCAN+rVV10": 0.23, "HSE06-D3(BJ)": 0.25, "rev-vdW-DF2": 0.24, "RPBE": 0.96, "ωB97M-V": 0.19}, "agreement": "The 4 methods with dispersion agree on the sign, and span 0.06 eV, or 26% of r²SCAN+rVV10's value. RPBE, without dispersion, has the same sign as r²SCAN+rVV10."}, {"quantity": "energy of the whole removal from this site by that reagent", "definition": "[the starting surface] + 4 Sn(acac)₂ → [the surface without its Hf atom and 4 F] + Hf(acac)₄ + 4 SnF(acac)", "eV": {"r²SCAN+rVV10": 1.25, "HSE06-D3(BJ)": 0.75, "rev-vdW-DF2": 0.57, "RPBE": -1.16, "ωB97M-V": 1.24}, "agreement": "The 4 methods with dispersion agree on the sign, and span 0.68 eV, or 54% of r²SCAN+rVV10's value. RPBE, without dispersion, has the opposite sign to r²SCAN+rVV10."}], "notes": ["HSE06-D3(BJ), rev-vdW-DF2 and above all RPBE put the prepared surface below the rebuilt one, which shifts their values wherever only one side is rebuilt.", "In the search for the surface with 3 acac on its Hf atom and 3 F fewer, the learned potential met a form 0.33 eV below its own lowest, in which a ligand was no longer bonded to the reacting atom, and which DFT didn't calculate. That form was passed over, so the state may be metastable.", "In the search for the surface with 4 acac on its Hf atom and 4 F fewer, the learned potential met a form 0.12 eV below the given one, in which a ligand was no longer bonded to the reacting atom, and which DFT didn't calculate. That form was passed over, so the state may be metastable.", "With 4 acac, the Hf atom has moved 2.2 Å from its place in the rebuilt surface, and is already partly removed."], "states": {"about": "All of these are r²SCAN+rVV10's, unless a key names another method. An atom's number is its place in the cell, and a bonded neighbour is any atom within about 1.3 times the sum of the covalent radii. A slab's gap and edges are those of the whole thin slab at its k-points, surface states and underside included, so they aren't the material's own. Where a molecule has no bound empty level, its LUMO is a state of its box. The dipole is the whole cell's, and is positive where its positive end is on top. Numbers differ from state to state. Positions are those of the reacting atom, its ligands and their bonded neighbours, or of the atoms around a vacancy, with the vacuum along +z.", "each": [{"state": "the starting surface", "formula": "Hf₃₃F₁₃₂", "other_starts_relaxed_by_dft_lie_higher_by_eV": [0.09], "bonded_neighbours_Å": {"Hf161": "F165 1.88, F150 1.98, F163 2.03, F162 2.05, F144 2.06, F164 2.07"}, "bonds_that_tie_it_to_the_surface_Å": {"Hf161": [1.98, 2.03, 2.05, 2.06, 2.07]}, "bader_charges_e": {"Hf161": 2.91}, "gap_eV": {"r²SCAN+rVV10": 5.83, "HSE06-D3(BJ)": 7.43}, "band_edges_from_the_vacuum_eV": {"r²SCAN+rVV10": {"highest_filled": -10.15, "lowest_empty": -4.32}, "HSE06-D3(BJ)": {"highest_filled": -11.32, "lowest_empty": -3.89}}, "dipole_e_Å": 0.37, "positions_Å": "F144 2.66 -0.51 17.29; F150 2.11 -2.61 18.68; Hf161 2.89 -0.89 19.29; F162 3.44 1.08 19.09; F163 0.98 -0.21 19.30; F164 4.79 -1.47 18.71; F165 3.14 -1.11 21.14"}, {"state": "the surface with 3 acac on its Hf atom and 3 F fewer", "formula": "Hf₃₃C₁₅H₂₁O₆F₁₂₉", "other_starts_relaxed_by_dft_lie_higher_by_eV": [0.3, 0.4, 0.45, 0.63, 0.64, 0.71], "bonded_neighbours_Å": {"Hf158": "O163 2.02, O169 2.09, O191 2.10, O197 2.12, O177 2.26, F159 2.06, F160 2.10"}, "bonds_that_tie_it_to_the_surface_Å": {"Hf158": [2.06, 2.1]}, "ligands'_bonds_to_metal_atoms_Å": ["acac: O163–Hf158 2.02, O169–Hf158 2.09", "acac: O177–Hf24 2.14, O177–Hf158 2.26, O183–Hf24 2.24", "acac: O191–Hf158 2.10, O197–Hf158 2.12"], "rise_from_its_starting_place_Å": 1.12, "bader_charges_e": {"Hf158": 2.81, "O163": -1.24, "O169": -1.24, "O177": -1.28, "O183": -1.22, "O191": -1.25, "O197": -1.25, "sum over the ligands": -1.8}, "gap_eV": {"r²SCAN+rVV10": 3.39, "HSE06-D3(BJ)": 4.21}, "dipole_e_Å": 2.39}, {"state": "the surface with 4 acac on its Hf atom and 4 F fewer", "formula": "Hf₃₃C₂₀H₂₈O₈F₁₂₈", "other_starts_relaxed_by_dft_lie_higher_by_eV": [0.33, 0.55, 0.57, 0.75], "bonded_neighbours_Å": {"Hf160": "O168 2.04, O204 2.06, O190 2.10, O162 2.10, O196 2.16, O176 2.35, F144 2.05"}, "bonds_that_tie_it_to_the_surface_Å": {"Hf160": [2.05]}, "ligands'_bonds_to_metal_atoms_Å": ["acac: O162–Hf160 2.10, O168–Hf160 2.04", "acac: O176–Hf24 2.16, O176–Hf160 2.35, O182–Hf24 2.17", "acac: O190–Hf160 2.10, O196–Hf160 2.16", "acac: O204–Hf160 2.06, O210–Hf25 2.07"], "rise_from_its_starting_place_Å": 1.46, "bader_charges_e": {"Hf160": 2.8, "O162": -1.24, "O168": -1.25, "O176": -1.27, "O182": -1.23, "O190": -1.25, "O196": -1.25, "O204": -1.25, "O210": -1.25, "sum over the ligands": -2.46}, "gap_eV": {"r²SCAN+rVV10": 3.09, "HSE06-D3(BJ)": 3.9}, "band_edges_from_the_vacuum_eV": {"r²SCAN+rVV10": {"highest_filled": -5.38, "lowest_empty": -2.3}, "HSE06-D3(BJ)": {"highest_filled": -5.83, "lowest_empty": -1.93}}, "dipole_e_Å": 2.74, "positions_Å": "Hf24 2.95 2.65 17.88; Hf25 -0.58 0.47 17.84; F144 3.51 0.69 18.71; Hf160 3.60 0.57 20.75; O162 4.68 -1.24 20.71; C163 5.79 -1.62 21.21; C164 6.01 -3.09 21.31; C165 6.75 -0.73 21.71; C166 6.57 0.64 21.69; C167 7.64 1.59 22.09; O168 5.46 1.19 21.31; H169 5.42 -3.62 20.57; H170 5.70 -3.42 22.31; H171 7.07 -3.34 21.19; H172 7.69 -1.12 22.05; H173 8.44 1.09 22.64; H174 7.22 2.40 22.69; H175 8.06 2.04 21.18; O176 3.72 2.75 19.90; C177 3.75 3.83 20.67; C178 4.95 4.02 21.53; C179 2.71 4.72 20.72; C180 1.57 4.67 19.89; C181 0.40 5.53 20.21; O182 1.50 3.93 18.86; H183 4.94 3.33 22.37; H184 4.98 5.05 21.89; H185 5.84 3.81 20.94; H186 2.79 5.54 21.41; H187 -0.52 4.95 20.14; H188 0.33 6.32 19.46; H189 0.50 6.00 21.19; O190 2.03 1.72 21.54; C191 1.26 1.69 22.55; C192 0.07 2.58 22.47; C193 1.53 0.92 23.68; C194 2.68 0.13 23.78; C195 2.98 -0.62 25.04; O196 3.54 0.00 22.84; H197 -0.42 2.46 21.50; H198 -0.64 2.40 23.28; H199 0.41 3.62 22.52; H200 0.85 0.96 24.52; H201 2.97 -1.69 24.82; H202 3.99 -0.37 25.37; H203 2.27 -0.41 25.83; O204 2.10 -0.82 20.49; C205 1.43 -1.71 21.11; C206 2.17 -2.85 21.73; C207 0.04 -1.62 21.25; C208 -0.72 -0.56 20.75; C209 -2.09 -0.31 21.27; O210 -0.26 0.26 19.87; H211 2.73 -3.36 20.95; H212 1.50 -3.55 22.23; H213 2.91 -2.45 22.44; H214 -0.46 -2.36 21.86; H215 -2.39 -1.07 21.99; H216 -2.80 -0.26 20.45; H217 -2.08 0.68 21.75"}, {"state": "Hacac", "formula": "C₅H₈O₂", "bonded_neighbours_Å": {"H1": "O8 1.03"}, "bader_charges_e": {"H1": 0.65, "O8": -1.2}}, {"state": "HF", "formula": "HF", "bonded_neighbours_Å": {"H1": "F2 0.92"}, "bader_charges_e": {"H1": 0.72, "F2": -0.72}}, {"state": "the surface without its Hf atom and 4 F", "formula": "Hf₃₂F₁₂₈", "other_starts_relaxed_by_dft_lie_higher_by_eV": [0.29], "bonded_neighbours_Å": {"F144": "Hf24 1.88", "F149": "Hf32 1.87", "F160": "Hf29 1.87", "Hf24": "F144 1.88, F145 1.91, F123 2.11, F118 2.12, F132 2.16, F117 2.19, F133 2.23", "Hf25": "F143 1.87, F133 2.01, F119 2.02, F110 2.02, F124 2.04, F116 2.11", "Hf32": "F149 1.87, F111 2.06, F138 2.06, F135 2.07, F115 2.09, F140 2.13, F137 2.18", "Hf27": "8 F at 2.06 to 2.13"}, "gap_eV": {"r²SCAN+rVV10": 6.04, "HSE06-D3(BJ)": 7.61}, "dipole_e_Å": 0.0, "positions_Å": "Hf24 2.93 2.69 17.87; Hf25 -0.49 0.46 17.83; Hf27 2.47 -0.37 15.09; Hf32 2.19 -4.04 16.97; F144 3.65 1.93 19.43; F149 2.15 -3.84 18.83; F160 5.85 -2.02 18.85"}, {"state": "Hf(acac)₄", "formula": "HfC₂₀H₂₈O₈", "other_starts_relaxed_by_dft_lie_higher_by_eV": [0.0], "bonded_neighbours_Å": {"Hf1": "8 O at 2.15 to 2.19"}, "bader_charges_e": {"Hf1": 2.81, "O2": -1.24, "O8": -1.24, "O16": -1.24, "O22": -1.24, "O30": -1.24, "O36": -1.24, "O44": -1.24, "O50": -1.24}, "homo_lumo_gap_eV": {"r²SCAN+rVV10": 3.56, "HSE06-D3(BJ)": 4.37}, "positions_Å": "Hf1 10.89 11.56 10.70; O2 10.85 9.41 10.53; C3 11.74 8.51 10.58; C4 11.23 7.12 10.84; C5 13.10 8.73 10.40; C6 13.60 9.99 10.04; C7 15.05 10.17 9.71; O8 12.89 11.04 9.97; H9 10.46 6.87 10.10; H10 10.74 7.10 11.82; H11 12.02 6.37 10.81; H12 13.78 7.89 10.43; H13 15.14 10.59 8.70; H14 15.61 9.23 9.76; H15 15.49 10.90 10.40; O16 9.60 13.33 10.81; C17 8.40 13.51 11.17; C18 7.79 14.83 10.76; C19 7.65 12.59 11.91; C20 8.23 11.42 12.42; C21 7.43 10.52 13.31; O22 9.42 11.06 12.20; H23 8.41 15.64 11.14; H24 6.77 14.94 11.11; H25 7.81 14.89 9.67; H26 6.64 12.84 12.17; H27 7.35 9.54 12.83; H28 6.43 10.90 13.51; H29 7.96 10.38 14.25; O30 11.94 10.87 12.50; C31 13.03 11.21 13.06; C32 13.56 10.25 14.09; C33 13.72 12.39 12.77; C34 13.19 13.36 11.93; C35 13.90 14.67 11.74; O36 12.10 13.24 11.29; H37 12.80 10.09 14.85; H38 14.48 10.60 14.55; H39 13.73 9.28 13.61; H40 14.64 12.60 13.30; H41 13.21 15.49 11.98; H42 14.17 14.78 10.69; H43 14.79 14.75 12.35; O44 11.18 12.52 8.80; C45 10.40 12.93 7.89; C46 11.00 13.92 6.93; C47 9.08 12.51 7.74; C48 8.53 11.51 8.55; C49 7.15 10.99 8.26; O50 9.13 10.99 9.53; H51 11.30 14.81 7.49; H52 10.31 14.20 6.14; H53 11.91 13.50 6.50; H54 8.50 12.90 6.91; H55 6.69 11.46 7.39; H56 6.52 11.15 9.14; H57 7.21 9.91 8.11"}, {"state": "HfF₄", "formula": "HfF₄", "bonded_neighbours_Å": {"Hf1": "F5 1.89, F2 1.89, F4 1.89, F3 1.89"}, "bader_charges_e": {"Hf1": 2.78, "F5": -0.69}}, {"state": "Sn(acac)₂", "formula": "SnC₁₀H₁₄O₄", "bonded_neighbours_Å": {"Sn1": "O8 2.15, O22 2.15, O2 2.26, O16 2.26"}, "bader_charges_e": {"Sn1": 1.45, "O22": -1.25}}, {"state": "SnF(acac)", "formula": "SnC₅H₇O₂F", "bonded_neighbours_Å": {"Sn1": "F2 1.96, O9 2.13, O3 2.13"}, "bader_charges_e": {"Sn1": 1.44, "F2": -0.76, "O9": -1.25}}]}, "notes_on_the_results": {"doubts": ["In the surface with 3 acac on its Hf atom and 3 F fewer the ligands come within 2.7 Å of their periodic images, so its energy is that of a crowded layer.", "In the surface with 4 acac on its Hf atom and 4 F fewer the ligands come within 2.2 Å of their periodic images, so its energy is that of a crowded layer."]}, "run_times": ["r²SCAN+rVV10 relaxation in our DFT code, with the learned potential PET-MAD choosing the steps, 19 runs (160 to 217 atoms): 95 to 808 s each on 16 vCPUs (AMD EPYC, AMD EPYC 9755, Intel Xeon, Intel Xeon 6975P-C).", "r²SCAN+rVV10 single point in our DFT code, with a search for lower electronic states, 19 runs (160 to 217 atoms): 250 to 1,038 s each on 16 vCPUs (AMD EPYC, AMD EPYC 9755, Intel Xeon, Intel Xeon Platinum 8488C).", "search for low forms with the learned potential PET-MAD and D3(BJ), 11 runs (160 to 217 atoms): 2,446 to 11,491 s each on 16 vCPUs (AMD EPYC, Intel Xeon).", "search for low forms with the learned potential PET-MAD and D3(BJ) (165 atoms): 3,298 s on 32 vCPUs (AMD EPYC).", "rev-vdW-DF2 single point in our DFT code, with a search for lower electronic states, 5 runs (160 to 217 atoms): 113 to 287 s each on 16 vCPUs (AMD EPYC, AMD EPYC 9755, Intel Xeon).", "RPBE single point in our DFT code, with a search for lower electronic states, 5 runs (160 to 217 atoms): 76 to 244 s each on 16 vCPUs (AMD EPYC, AMD EPYC 9755).", "HSE06-D3(BJ) single point in our DFT code, with a search for lower electronic states, 2 runs (165 to 217 atoms): 26 to 47 s each on one H100.", "ωB97M-V single point in our DFT code, with a search for lower electronic states, 2 runs (165 to 217 atoms): 86 to 96 s each on one H100.", "HSE06-D3(BJ) single point in our DFT code, with a search for lower electronic states (204 atoms): 1,305 s on 16 vCPUs (AMD EPYC).", "a run of our DFT code that needed more memory (204 atoms): 1,231 s on 16 vCPUs (AMD EPYC).", "ωB97M-V single point in our DFT code, with a search for lower electronic states (204 atoms): 3,488 s on 32 vCPUs (Intel Xeon).", "search for a molecule's low forms with the learned potential OrbMol-v2, 6 runs (2 to 57 atoms): 16 to 932 s each on 8 vCPUs (AMD EPYC, Intel Xeon).", "r²SCAN+rVV10 relaxation of a molecule in our DFT code, with the learned potential OrbMol-v2 choosing the steps, 7 runs (2 to 57 atoms): 12 to 823 s each on 16 vCPUs (AMD EPYC).", "r²SCAN+rVV10 single point of a molecule in our DFT code, with a search for lower electronic states, 4 runs (2 to 16 atoms): 32 to 57 s each on 8 vCPUs (AMD EPYC).", "rev-vdW-DF2 single point of a molecule in our DFT code, with a search for lower electronic states, 4 runs (2 to 16 atoms): 18 to 34 s each on 8 vCPUs (AMD EPYC).", "RPBE single point of a molecule in our DFT code, with a search for lower electronic states, 4 runs (2 to 16 atoms): 9 to 20 s each on 8 vCPUs (AMD EPYC).", "HSE06-D3(BJ) single point of a molecule in our DFT code, with a search for lower electronic states, 5 runs (5 to 57 atoms): 11 to 19 s each on one H200.", "ωB97M-V single point of a molecule in our DFT code, with a search for lower electronic states, 4 runs (15 to 57 atoms): 21 to 52 s each on one H200.", "HSE06-D3(BJ) single point of a molecule in our DFT code, with a search for lower electronic states (2 atoms): 19 s on 8 vCPUs (AMD EPYC).", "ωB97M-V single point of a molecule in our DFT code, with a search for lower electronic states (2 atoms): 66 s on 8 vCPUs (AMD EPYC).", "HSE06-D3(BJ) single point in our DFT code, with a search for lower electronic states, 2 runs (160 atoms): 26 to 27 s each on one H200.", "ωB97M-V single point in our DFT code, with a search for lower electronic states, 2 runs (160 atoms): 71 to 72 s each on one H200.", "r²SCAN+rVV10 single point of a molecule in our DFT code, with a search for lower electronic states, 3 runs (29 to 57 atoms): 47 to 133 s each on 16 vCPUs (AMD EPYC).", "rev-vdW-DF2 single point of a molecule in our DFT code, with a search for lower electronic states, 2 runs (29 to 57 atoms): 32 to 49 s each on 16 vCPUs (AMD EPYC).", "RPBE single point of a molecule in our DFT code, with a search for lower electronic states, 2 runs (29 to 57 atoms): 17 to 44 s each on 16 vCPUs (AMD EPYC).", "ωB97M-V single point of a molecule in our DFT code, with a search for lower electronic states (5 atoms): 17 s on one H100.", "r²SCAN+rVV10 single point of the bulk crystal in our DFT code, with a search for lower electronic states (30 atoms): 32 s on 16 vCPUs (AMD EPYC).", "rev-vdW-DF2 single point of the bulk crystal in our DFT code, with a search for lower electronic states (30 atoms): 13 s on 16 vCPUs (AMD EPYC).", "RPBE single point of the bulk crystal in our DFT code, with a search for lower electronic states (30 atoms): 12 s on 16 vCPUs (AMD EPYC).", "HSE06-D3(BJ) single point of the bulk crystal in our DFT code, with a search for lower electronic states (30 atoms): 26 s on one H200.", "ωB97M-V single point of the bulk crystal in our DFT code, with a search for lower electronic states (30 atoms): 43 s on one H200."]}